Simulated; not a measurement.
{"formula": "NiMn4O8", "space_group": "C2/m", "property": "electronic permittivity and Born charges", "method": {"name": "HSE06 perturbation theory, with the ions held, on the structure from r²SCAN+U (U = 2.4 eV on Ni and 1.7 eV on Mn), in its magnetic order", "program": "dft", "known_error": "In our tests of HSE06 on 15 magnetic insulators, beside four in which it gave no value or didn't finish, the electronic permittivity was typically 6% from the measured one, and no crystal's mean error was much over 10%, except in two compounds of Eu, whose values were 20 and 51% too high."}, "notes": ["The indices and the reflectance, at normal incidence, hold well below the gap and above the vibrations, and the polarisability is by Clausius and Mossotti's relation. A single permittivity is a mean over directions, and the single index and the reflectance follow from the mean electronic permittivity. The principal indices are listed lowest first, and the birefringence is their spread.", "Tensors have x along a and y in the plane of a and b, and a Born tensor is that of the atom at its site's listed position, with a row for each direction of the field. An element's sites are numbered in the structure's order.", "The structure's stability wasn't tested in HSE06.", "The remaining notes are on the crystal's structure and ground state.", "In our tests on oxides, the gap in r²SCAN with a U missed measured ones by 0.5 eV on average, and was about as often too wide as too narrow.", "r²SCAN+U can choose the wrong magnetic order, or give one to a crystal that really has none."], "caution": "Some of these results are doubtful; see the notes after them.", "values": {"electronic_permittivity": 5.3, "refractive_index": 2.3, "principal_refractive_indices": [1.924, 2.338, 2.597], "birefringence": 0.673, "reflectance_below_the_gap": 0.156, "electronic_polarisability_Å3_per_formula_unit": 20.5, "electronic_permittivity_tensor": [[3.71, 0, 0.12], [0, 6.74, 0], [0.12, 0, 5.46]], "born_charges_e": [{"site": "Ni", "mean": 2.07, "tensor": [[3.31, 0, 0.04], [0, 1.55, 0], [-0.4, 0, 1.36]]}, {"site": "Mn1", "mean": 3.29, "tensor": [[1.2, 0, 0.15], [0, 4.36, 0], [-0.39, 0, 4.31]]}, {"site": "Mn2", "mean": 4.04, "tensor": [[2.11, 0, 0.15], [0, 6.17, 0], [0.97, 0, 3.84]]}, {"site": "O1", "mean": -2.18, "tensor": [[-1.25, 0, 0.02], [0, -2.24, 0], [-0.1, 0, -3.04]]}, {"site": "O2", "mean": -1.94, "tensor": [[-0.81, 0, -0.4], [0, -2.09, 0], [-0.23, 0, -2.93]]}, {"site": "O3", "mean": -2.12, "tensor": [[-1.45, -0.39, 0.03], [-0.16, -3.49, -0.04], [-0.02, 0.03, -1.42]]}]}, "structure": {"cell": {"a": 9.719, "b": 5.674, "c": 6.759, "beta": 128.57}, "sites": [["Ni", "2a", 0, 0, 0], ["Mn", "4h", 0, 0.2521, 0.5], ["Mn", "4i", 0.2714, 0, 0.0047], ["O", "4i", 0.0196, 0, 0.7073], ["O", "4i", 0.4997, 0, 0.6912], ["O", "8j", 0.2074, 0.2308, 0.1422]], "relaxed_in": "r²SCAN+U (U = 2.4 eV on Ni and 1.7 eV on Mn)", "starting_structure": "a calculated one from the Alexandria database"}, "ground_state": {"method": "r²SCAN+U", "program": "dft", "energy_above_hull_meV_per_atom": 61, "magnetic_order": "ferrimagnetic"}, "notes_on_the_results": {"notes": ["Where the gap without exact exchange is narrow or closed, as it is here, HSE06's electronic permittivity can be far off.", "The remaining notes are on the crystal's structure and ground state.", "Learned potentials relaxed some other structures of this formula and put them higher, and DFT didn't calculate them, so one may still be lower."]}, "run_times": {"this_property": ["HSE06 single point (13 atoms, 36 k-points, spin-polarised): 1.7 min on 16 vCPUs (AMD EPYC).", "HSE06 DFPT permittivity and Born charges with their ground state (13 atoms, 36 k-points, further k-points of its own for the field's response, spin-polarised): 6.1 min on 16 vCPUs (AMD EPYC).", "Together these used 2.1 vCPU-hours."]}}